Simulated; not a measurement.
{"material": "amorphous SiO₂/largely crystalline HfO₂ with an oxide layer of 50% Ba and 50% Rb", "family": "dipole layers between amorphous silica and largely crystalline hafnia", "design": {"dopant": "Ba", "codopant": "Rb", "share": 50}, "added_cations_1e14_per_cm2": {"Ba": 3.63, "Rb": 3.63}, "method": "Learned potentials made this structure. NEP89 quenched the two films, and PET-MAD relaxed them, and then, with every mass set to 25 u, melted the middle of the stack at 5000 K, held it at 3200 K for 4.5 ps, cooled it to 1400 K in 9 ps and then to 100 K, and relaxed it. r²SCAN at 500 eV (PAW, Γ point, dipole correction) then relaxed it for up to 12 steps, towards 0.12 eV/Å. Atoms tagged 0 stayed where the potentials put them, and those tagged 2 moved as one body. The undoped stacks' and crystalline oxides' values were calculated beforehand in the DFT code, with the same PAW files. A threshold shift is the vacuum step of a blank, which is the same stack with a layer of HfO₂, less this stack's.", "check_against_measurements": "This method missed its check: for six elements, differences between mean shifts were 0.32 V off, where 0.25 was allowed and predicting no change gives 0.44. That supports a large change's direction, and not its size. The other quantities are unchecked. No measured shift was compared for Ba. No measured shift was compared for Rb.", "limits": "There is no silicon channel, gate metal or fixed charge, and the layer was put at the interface by hand. The potentials have no explicit long-range electrostatics. PET-MAD's energies favour large dipoles more than r²SCAN's do, so it probably exaggerates differences between layers. The slab's free faces can set its gap. The melt's height is fixed by an assumed volume for each oxide, which the added thickness mostly repeats.", "note": "This is one small glass. Its step scatters from glass to glass by 0.6 to 1.2 V, depending on the layer, so only the mean of many is a prediction. A state's shares are as the DFT code divides it among the atoms, and another division would give other shares.", "zero_of_the_shifts": "The blank only adds HfO₂ to HfO₂, which should shift nothing, yet its vacuum step lies 0.26 ± 0.05 V from that of the stack with no layer, for an unknown cause. So the zero of these shifts is unsure by about that much, and those from the blank were mostly more negative than the measured ones.", "threshold_shift_of_all_cells_V": {"mean": -1.64, "standard_error": 0.106, "cells": 126, "mean_from_the_stack_with_no_layer": -1.378}, "r2SCAN": {"vacuum_step_hafnia_less_silica_eV": -0.081, "slab_gap_eV": 3.107, "highest_filled_state_shares": {"O": 0.86, "Si": 0.0, "Hf": 0.0, "Ba": 0.11, "Rb": 0.02}, "lowest_empty_state_shares": {"O": 0.52, "Si": 0.07, "Hf": 0.03, "Ba": 0.15, "Rb": 0.24}, "threshold_shift_V": -0.715, "largest_force_left_eV_per_angstrom": 0.091, "dopants": {"Ba": {"effective_coordination_number": 5.43, "oxygen_bond_angstrom": 2.645, "share_of_its_oxygens_on_Si": 0.39, "share_of_its_oxygens_on_Hf": 0.61}, "Rb": {"effective_coordination_number": 4.93, "oxygen_bond_angstrom": 2.945, "share_of_its_oxygens_on_Si": 0.61, "share_of_its_oxygens_on_Hf": 0.44}}, "Si_O_Si_bridges": 45, "oxygens_on_one_Si": 6, "O_O_bonds": 0}, "structure_from_the_learned_potentials": {"cell_angstrom": [10.5, 10.5, 30.0], "elements": "O Si O O Si O O O Si O O O Si Si O O Si O O Si Si Si O O O O O O O Si Si O O Si O Si Si O Si O O O O O O O Si O O Si O Si O Si O Si O O O Si O O O Si O O Si Si O O O O O O Hf O O Hf O Hf O Hf O O Hf O O O O O O Hf O O Hf Hf O O Hf O Hf O O O O O O Hf Hf Hf O Hf O Hf Hf O Hf O O O O Hf O O O Hf Hf O O Hf O O O Hf O O Hf O O O Hf O O O Ba Ba Rb Rb O Ba Ba Rb O Rb O O O O", "tags": "11101001111001111000000001101101110011010000100011111010011010010000101122212222121121212211212111112211211111222112112211221221122212111222122111111111111111", "positions_angstrom": [[7.83, 9.844, 16.068], [0.312, 8.354, 11.223], [5.968, 6.174, 9.363], [5.727, 4.44, 7.556], [8.185, 8.607, 15.022], [9.86, 3.636, 6.156], [4.069, 10.345, 7.894], [7.501, 7.974, 10.777], [0.677, 0.698, 12.098], [6.874, 3.92, 9.96], [5.536, 7.981, 12.528], [3.89, 1.062, 5.552], [5.192, 7.603, 6.34], [6.188, 1.246, 11.134], [0.854, 5.166, 10.353], [3.196, 5.805, 9.448], [1.632, 6.292, 9.505], [2.062, 2.992, 5.905], [9.553, 6.292, 6.314], [6.739, 4.906, 8.713], [4.602, 10.347, 6.349], [10.162, 10.208, 6.782], [0.714, 2.523, 8.092], [4.682, 3.587, 5.468], [3.867, 2.398, 7.81], [7.706, 8.901, 13.454], [2.221, 1.32, 12.465], [0.279, 1.008, 5.984], [8.989, 2.434, 9.449], [8.455, 8.611, 9.612], [3.622, 2.554, 6.191], [1.414, 7.776, 10.162], [4.852, 1.686, 12.017], [6.892, 8.749, 12.078], [6.201, 0.14, 6.517], [4.479, 6.776, 9.184], [4.029, 8.193, 11.863], [0.466, 1.246, 10.559], [4.22, 1.172, 8.836], [3.191, 1.034, 10.068], [7.399, 4.626, 5.58], [4.439, 8.884, 5.642], [8.222, 4.952, 8.027], [5.248, 6.187, 5.545], [5.691, 1.316, 9.573], [1.017, 6.368, 8.021], [5.783, 4.693, 5.963], [9.318, 7.638, 8.65], [0.638, 4.71, 12.962], [10.421, 5.281, 11.687], [3.801, 9.798, 12.051], [3.501, 0.81, 11.645], [0.938, 9.54, 12.14], [8.778, 4.847, 6.48], [6.592, 10.253, 11.546], [7.301, 9.563, 7.019], [8.658, 9.953, 6.241], [10.255, 1.258, 13.22], [3.014, 7.326, 12.686], [10.303, 7.266, 7.405], [7.448, 2.178, 11.584], [10.142, 0.188, 8.336], [4.367, 7.405, 7.71], [8.206, 3.256, 10.599], [7.586, 9.566, 8.622], [0.325, 8.695, 6.751], [10.347, 1.604, 9.103], [0.586, 2.57, 6.476], [9.051, 4.414, 11.347], [6.732, 8.081, 6.617], [9.617, 9.233, 10.546], [4.296, 7.948, 10.277], [8.764, 9.427, 22.518], [5.264, 6.704, 22.717], [1.765, 8.178, 24.103], [7.069, 0.176, 20.9], [3.506, 1.782, 24.527], [0.011, 0.342, 22.997], [5.258, 4.174, 22.52], [0.011, 5.59, 23.004], [8.26, 2.443, 17.892], [5.267, 8.177, 24.107], [3.713, 5.289, 20.921], [1.178, 4.635, 18.423], [7.012, 0.34, 23.004], [0.92, 7.23, 17.195], [7.01, 1.78, 24.532], [5.932, 10.072, 18.339], [0.014, 9.473, 24.47], [1.762, 6.703, 22.715], [5.238, 4.659, 19.004], [8.726, 4.145, 20.443], [1.761, 1.454, 22.711], [9.745, 8.365, 14.988], [8.758, 2.926, 24.108], [2.042, 8.616, 20.477], [5.167, 1.545, 19.584], [1.93, 6.685, 19.721], [7.175, 1.302, 19.079], [10.45, 2.939, 20.141], [1.759, 2.926, 24.104], [7.018, 9.473, 24.48], [0.003, 8.114, 20.347], [5.73, 7.117, 18.034], [3.514, 7.034, 24.527], [8.555, 10.295, 18.8], [2.849, 2.853, 20.186], [4.951, 3.375, 20.43], [0.025, 6.586, 18.797], [8.77, 9.135, 20.383], [0.011, 1.779, 24.528], [3.512, 5.59, 23.002], [8.763, 6.704, 22.716], [10.151, 3.265, 17.819], [1.771, 4.62, 20.369], [8.761, 1.457, 22.714], [7.153, 8.544, 17.718], [9.1, 4.986, 18.65], [3.516, 9.476, 24.478], [0.016, 7.031, 24.531], [0.896, 1.662, 17.972], [1.437, 1.265, 19.87], [5.27, 9.424, 22.522], [5.262, 1.453, 22.718], [6.826, 8.261, 20.148], [8.765, 8.177, 24.104], [7.012, 5.589, 23.005], [7.077, 5.556, 20.892], [8.843, 7.802, 18.47], [3.512, 0.34, 23.001], [7.002, 4.222, 24.481], [1.768, 9.425, 22.517], [3.332, 0.082, 20.921], [5.258, 2.928, 24.106], [1.815, 9.875, 19.02], [0.017, 0.226, 20.904], [5.532, 6.573, 19.958], [8.753, 4.176, 22.523], [7.016, 7.03, 24.532], [1.759, 4.175, 22.521], [5.184, 9.899, 20.278], [0.004, 4.222, 24.477], [3.507, 4.225, 24.478], [7.123, 2.909, 20.399], [0.051, 9.749, 17.056], [3.282, 5.801, 17.334], [3.779, 4.705, 12.448], [7.143, 4.927, 16.718], [10.209, 6.956, 11.904], [1.102, 6.732, 14.495], [1.483, 2.944, 14.654], [8.142, 1.825, 14.617], [10.033, 3.613, 15.948], [4.778, 8.806, 15.1], [2.919, 4.923, 15.16], [7.217, 7.521, 15.786], [4.117, 8.123, 20.226], [10.424, 5.432, 20.916]]}, "structure_after_r2SCAN": {"cell_angstrom": [10.5, 10.5, 30.0], "elements": "O Si O O Si O O O Si O O O Si Si O O Si O O Si Si Si O O O O O O O Si Si O O Si O Si Si O Si O O O O O O O Si O O Si O Si O Si O Si O O O Si O O O Si O O Si Si O O O O O O Hf O O Hf O Hf O Hf O O Hf O O O O O O Hf O O Hf Hf O O Hf O Hf O O O O O O Hf Hf Hf O Hf O Hf Hf O Hf O O O O Hf O O O Hf Hf O O Hf O O O Hf O O Hf O O O Hf O O O Ba Ba Rb Rb O Ba Ba Rb O Rb O O O O", "tags": "11101001111001111000000001101101110011010000100011111010011010010000101122212222121121212211212111112211211111222112112211221221122212111222122111111111111111", "positions_angstrom": [[7.888, 9.778, 16.003], [0.309, 8.322, 11.238], [5.969, 6.174, 9.35], [5.727, 4.44, 7.556], [8.261, 8.561, 14.949], [9.86, 3.636, 6.156], [4.069, 10.345, 7.894], [7.489, 7.934, 10.746], [0.677, 0.677, 12.093], [6.875, 3.912, 9.949], [5.531, 7.954, 12.504], [3.89, 1.062, 5.552], [5.192, 7.603, 6.34], [6.192, 1.212, 11.115], [0.846, 5.142, 10.316], [3.198, 5.802, 9.433], [1.632, 6.282, 9.506], [2.062, 2.992, 5.905], [9.553, 6.292, 6.314], [6.739, 4.906, 8.713], [4.602, 10.347, 6.349], [10.162, 10.208, 6.782], [0.714, 2.523, 8.092], [4.682, 3.587, 5.468], [3.867, 2.398, 7.81], [7.724, 8.867, 13.402], [2.224, 1.296, 12.446], [0.279, 1.008, 5.984], [8.977, 2.423, 9.422], [8.453, 8.602, 9.616], [3.622, 2.554, 6.191], [1.404, 7.761, 10.157], [4.861, 1.638, 11.999], [6.89, 8.715, 12.05], [6.201, 0.14, 6.517], [4.479, 6.776, 9.184], [4.024, 8.169, 11.851], [0.459, 1.245, 10.556], [4.22, 1.172, 8.836], [3.19, 1.022, 10.059], [7.399, 4.626, 5.58], [4.439, 8.884, 5.642], [8.222, 4.952, 8.027], [5.248, 6.187, 5.545], [5.694, 1.32, 9.552], [1.017, 6.368, 8.021], [5.783, 4.693, 5.963], [9.318, 7.638, 8.65], [0.678, 4.634, 12.91], [10.436, 5.238, 11.669], [3.792, 9.77, 12.04], [3.501, 0.779, 11.634], [0.948, 9.525, 12.122], [8.778, 4.847, 6.48], [6.594, 10.214, 11.489], [7.301, 9.563, 7.019], [8.658, 9.953, 6.241], [10.268, 1.227, 13.229], [2.998, 7.283, 12.63], [10.303, 7.266, 7.405], [7.447, 2.15, 11.558], [10.142, 0.188, 8.336], [4.367, 7.405, 7.71], [8.203, 3.237, 10.589], [7.586, 9.566, 8.622], [0.325, 8.695, 6.751], [10.347, 1.604, 9.103], [0.586, 2.57, 6.476], [9.051, 4.391, 11.331], [6.732, 8.081, 6.617], [9.611, 9.209, 10.56], [4.303, 7.959, 10.258], [8.904, 9.334, 22.424], [5.405, 6.611, 22.624], [1.906, 8.085, 24.01], [7.211, 0.089, 20.801], [3.647, 1.689, 24.433], [0.152, 0.248, 22.903], [5.398, 4.081, 22.427], [0.152, 5.497, 22.91], [8.411, 2.338, 17.796], [5.407, 8.084, 24.014], [3.87, 5.215, 20.822], [1.305, 4.579, 18.339], [7.153, 0.247, 22.911], [1.05, 7.181, 17.12], [7.151, 1.686, 24.438], [6.05, 9.983, 18.256], [0.155, 9.38, 24.377], [1.903, 6.61, 22.622], [5.382, 4.566, 18.9], [8.858, 4.064, 20.357], [1.902, 1.361, 22.618], [9.828, 8.363, 14.865], [8.899, 2.833, 24.014], [2.174, 8.558, 20.38], [5.295, 1.473, 19.481], [2.07, 6.612, 19.633], [7.297, 1.21, 18.986], [10.59, 2.856, 20.031], [1.899, 2.832, 24.011], [7.158, 9.38, 24.387], [0.141, 8.051, 20.236], [5.828, 7.037, 17.945], [3.654, 6.941, 24.433], [8.668, 10.187, 18.703], [2.989, 2.788, 20.071], [5.101, 3.296, 20.341], [0.156, 6.512, 18.72], [8.903, 9.051, 20.299], [0.151, 1.686, 24.434], [3.653, 5.497, 22.908], [8.904, 6.611, 22.623], [10.284, 3.21, 17.736], [1.916, 4.556, 20.282], [8.902, 1.364, 22.621], [7.275, 8.445, 17.659], [9.222, 4.904, 18.567], [3.657, 9.383, 24.385], [0.156, 6.938, 24.438], [1.058, 1.621, 17.844], [1.579, 1.203, 19.756], [5.41, 9.331, 22.428], [5.403, 1.36, 22.624], [6.962, 8.17, 20.031], [8.906, 8.084, 24.011], [7.152, 5.496, 22.912], [7.202, 5.462, 20.797], [8.979, 7.704, 18.368], [3.652, 0.247, 22.908], [7.142, 4.129, 24.388], [1.909, 9.332, 22.424], [3.455, 0.008, 20.82], [5.399, 2.835, 24.013], [1.952, 9.803, 18.9], [0.174, 0.142, 20.797], [5.653, 6.487, 19.877], [8.893, 4.083, 22.43], [7.157, 6.937, 24.439], [1.899, 4.082, 22.428], [5.31, 9.824, 20.189], [0.145, 4.129, 24.384], [3.648, 4.132, 24.385], [7.27, 2.818, 20.3], [0.139, 9.693, 16.978], [3.415, 5.718, 17.279], [3.81, 4.677, 12.399], [7.256, 4.84, 16.643], [10.213, 6.91, 11.89], [1.107, 6.604, 14.516], [1.596, 2.874, 14.633], [8.189, 1.797, 14.676], [10.158, 3.634, 15.876], [4.833, 8.605, 15.154], [3.03, 4.863, 15.069], [7.344, 7.43, 15.703], [4.248, 8.055, 20.122], [10.558, 5.353, 20.819]]}, "run_times": ["melt and quench of 2 cells with the learned potential PET-MAD, 64 runs (158 atoms): 2,030 to 7,822 s each on 4 vCPUs (AMD EPYC, Intel Xeon).", "r²SCAN relaxation, 126 runs (158 atoms): 132 to 1,208 s each on 16 vCPUs (AMD EPYC, Intel Xeon).", "HSE06 single point, 4 runs (158 atoms): 403 to 913 s each on 16 vCPUs (AMD EPYC, Intel Xeon)."]}